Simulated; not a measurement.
{"material": "amorphous SiO₂/largely crystalline HfO₂ with an oxide layer of 75% Nb and 25% Te", "family": "dipole layers between amorphous silica and largely crystalline hafnia", "design": {"dopant": "Te", "codopant": "Nb", "share": 75}, "added_cations_1e14_per_cm2": {"Nb": 5.44, "Te": 1.81}, "method": "Learned potentials made this structure. NEP89 quenched the two films, and PET-MAD relaxed them, and then, with every mass set to 25 u, melted the middle of the stack at 5000 K, held it at 3200 K for 4.5 ps, cooled it to 1400 K in 9 ps and then to 100 K, and relaxed it. r²SCAN at 500 eV (PAW, Γ point, dipole correction) then relaxed it for up to 12 steps, towards 0.12 eV/Å. Atoms tagged 0 stayed where the potentials put them, and those tagged 2 moved as one body. The undoped stacks' and crystalline oxides' values were calculated beforehand in the DFT code, with the same PAW files. A threshold shift is the vacuum step of a blank, which is the same stack with a layer of HfO₂, less this stack's.", "check_against_measurements": "This method missed its check: for six elements, differences between mean shifts were 0.32 V off, where 0.25 was allowed and predicting no change gives 0.44. That supports a large change's direction, and not its size. The other quantities are unchecked. No measured shift was compared for Nb. No measured shift was compared for Te.", "limits": "There is no silicon channel, gate metal or fixed charge, and the layer was put at the interface by hand. The potentials have no explicit long-range electrostatics. PET-MAD's energies favour large dipoles more than r²SCAN's do, so it probably exaggerates differences between layers. The slab's free faces can set its gap. The melt's height is fixed by an assumed volume for each oxide, which the added thickness mostly repeats.", "note": "This is one small glass. Its step scatters from glass to glass by 0.6 to 1.2 V, depending on the layer, so only the mean of many is a prediction. A state's shares are as the DFT code divides it among the atoms, and another division would give other shares.", "zero_of_the_shifts": "The blank only adds HfO₂ to HfO₂, which should shift nothing, yet its vacuum step lies 0.26 ± 0.05 V from that of the stack with no layer, for an unknown cause. So the zero of these shifts is unsure by about that much, and those from the blank were mostly more negative than the measured ones.", "threshold_shift_of_all_cells_V": {"mean": -0.487, "standard_error": 0.064, "cells": 126, "mean_from_the_stack_with_no_layer": -0.21}, "r2SCAN": {"vacuum_step_hafnia_less_silica_eV": -1.43, "slab_gap_eV": 2.92, "highest_filled_state_shares": {"O": 0.96, "Si": 0.0, "Hf": 0.04, "Nb": 0.0, "Te": 0.0}, "lowest_empty_state_shares": {"O": 0.31, "Si": 0.0, "Hf": 0.03, "Nb": 0.66, "Te": 0.0}, "threshold_shift_V": 0.339, "largest_force_left_eV_per_angstrom": 0.114, "dopants": {"Nb": {"effective_coordination_number": 5.04, "oxygen_bond_angstrom": 1.951, "share_of_its_oxygens_on_Si": 0.12, "share_of_its_oxygens_on_Hf": 0.58}, "Te": {"effective_coordination_number": 3.54, "oxygen_bond_angstrom": 1.949, "share_of_its_oxygens_on_Si": 0.14, "share_of_its_oxygens_on_Hf": 0.29}}, "Si_O_Si_bridges": 46, "oxygens_on_one_Si": 4, "O_O_bonds": 0}, "structure_from_the_learned_potentials": {"cell_angstrom": [10.5, 10.5, 30.0], "elements": "O O O Si O O Si Si O O O O O O Si O O Si Si O O O Si O O Si Si Si Si O O O Si Si O O O O O O O O O Si O Si O O O O O O Si Si Si O Si O Si O Si O O Si O Si Si O O O O O O O Hf Hf O O O Hf O O O Hf O Hf Hf O O O O Hf O Hf O O Hf O Hf O Hf O O Hf O Hf O O O O O O Hf O O O O Hf Hf Hf O O O O O Hf O Hf O O O Hf Hf Hf O O Hf O Hf O O O O O O O Nb O Nb Nb O Te Te O O O Nb O Nb O O O O O Nb O O O O O O", "tags": "010101000100110001111001111100000010100001110011001100111000000011110011212111122111122221111111211112222122122221112211222111121211211221221121111111111111111111111111111", "positions_angstrom": [[1.491, 1.993, 8.824], [2.226, 4.158, 10.237], [9.067, 2.102, 5.318], [5.968, 9.478, 10.701], [9.126, 8.83, 7.476], [2.87, 7.928, 10.326], [10.117, 4.784, 8.2], [3.852, 3.66, 6.487], [1.049, 8.034, 7.542], [5.442, 8.161, 9.996], [8.272, 7.332, 5.475], [5.706, 0.946, 8.045], [7.567, 2.083, 9.786], [0.268, 10.196, 8.829], [5.2, 6.271, 7.102], [8.322, 10.027, 5.28], [3.523, 3.583, 8.047], [0.8, 0.866, 9.753], [2.178, 4.516, 11.8], [0.614, 4.504, 12.214], [9.217, 8.986, 12.293], [2.605, 4.09, 5.575], [10.39, 8.672, 8.478], [1.927, 0.245, 10.748], [9.3, 6.322, 11.772], [8.636, 2.08, 11.016], [7.981, 9.983, 12.692], [9.759, 4.808, 11.371], [1.323, 4.971, 5.949], [8.034, 4.657, 5.672], [4.728, 7.453, 6.096], [4.507, 6.543, 8.549], [7.152, 0.854, 8.796], [3.943, 8.838, 6.392], [2.882, 5.93, 11.981], [4.949, 4.838, 6.397], [10.059, 4.787, 9.78], [9.481, 3.463, 7.496], [6.614, 1.457, 5.599], [8.233, 0.871, 7.577], [0.058, 4.29, 5.21], [7.142, 10.049, 9.727], [7.635, 2.175, 18.997], [4.042, 7.924, 9.218], [1.112, 4.947, 7.577], [1.286, 8.006, 5.93], [10.116, 1.614, 10.554], [3.69, 2.112, 10.288], [4.82, 10.1, 5.965], [6.773, 6.34, 7.363], [8.713, 3.59, 11.64], [10.073, 7.95, 9.892], [9.26, 3.594, 5.879], [5.319, 1.043, 6.455], [2.735, 2.96, 9.29], [3.553, 8.121, 13.04], [3.397, 0.79, 11.19], [9.29, 6.03, 7.56], [9.034, 8.709, 5.851], [0.013, 8.662, 5.202], [8.076, 6.075, 6.479], [2.578, 8.879, 5.541], [1.52, 6.485, 5.452], [8.101, 0.973, 5.954], [6.652, 9.237, 12.131], [2.606, 7.514, 11.885], [10.006, 7.785, 11.516], [1.01, 7.786, 12.138], [3.565, 8.89, 7.971], [4.25, 2.17, 6.059], [4.665, 10.39, 10.827], [8.173, 0.982, 12.102], [6.933, 5.393, 24.092], [8.852, 10.272, 19.149], [4.221, 5.63, 24.192], [4.723, 9.13, 20.486], [4.947, 3.357, 20.674], [5.094, 2.962, 17.844], [5.224, 5.266, 18.775], [4.338, 1.728, 24.231], [8.245, 0.279, 24.234], [0.777, 1.73, 18.942], [4.97, 5.908, 16.383], [9.442, 8.723, 20.453], [1.968, 1.837, 15.055], [7.002, 7.321, 23.405], [1.439, 3.586, 22.623], [5.299, 7.343, 24.625], [0.019, 3.511, 24.211], [4.252, 0.371, 18.998], [2.84, 8.81, 19.411], [1.144, 3.891, 18.962], [2.318, 3.215, 17.424], [2.049, 0.231, 19.489], [8.343, 1.315, 21.817], [7.914, 7.688, 17.405], [9.595, 9.101, 24.027], [2.536, 6.562, 21.058], [4.056, 5.261, 20.455], [5.401, 8.605, 18.372], [9.465, 1.549, 20.176], [8.061, 8.079, 24.798], [8.348, 6.203, 22.261], [9.211, 5.13, 23.786], [5.728, 1.977, 22.798], [5.614, 1.889, 19.55], [2.752, 2.137, 23.15], [4.931, 5.418, 22.377], [0.396, 10.254, 20.74], [2.367, 5.043, 23.629], [3.016, 0.02, 24.391], [8.52, 9.034, 22.316], [6.423, 3.899, 22.644], [6.088, 0.176, 20.738], [3.39, 9.312, 22.058], [4.949, 0.471, 16.225], [10.294, 6.79, 24.271], [4.21, 8.957, 23.861], [6.438, 6.884, 18.724], [3.997, 9.498, 17.266], [4.668, 3.678, 24.706], [5.529, 0.038, 24.352], [8.056, 3.318, 23.69], [2.73, 5.435, 18.622], [7.998, 7.322, 20.002], [8.966, 5.415, 20.488], [3.999, 3.644, 15.45], [9.422, 1.822, 23.568], [0.191, 7.247, 20.901], [0.243, 0.373, 24.179], [8.022, 5.259, 18.513], [8.28, 3.435, 17.485], [6.865, 0.138, 22.726], [1.585, 7.172, 19.283], [9.847, 8.162, 16.076], [2.914, 7.371, 24.087], [1.724, 0.241, 22.658], [5.196, 7.144, 20.401], [1.331, 6.848, 22.88], [5.836, 8.792, 22.458], [0.274, 1.952, 22.007], [10.496, 5.043, 22.151], [0.873, 8.817, 22.994], [2.727, 1.019, 21.03], [7.476, 10.3, 16.801], [5.476, 1.848, 14.031], [9.036, 9.539, 17.3], [10.191, 0.377, 16.587], [3.616, 2.356, 14.092], [4.099, 4.408, 17.228], [8.6, 5.113, 16.136], [1.386, 7.623, 15.496], [4.519, 6.946, 14.55], [7.649, 10.265, 14.247], [10.416, 8.328, 18.595], [4.522, 8.519, 15.532], [9.362, 6.392, 17.132], [2.309, 8.04, 17.112], [1.134, 1.701, 16.713], [2.78, 6.274, 14.95], [2.159, 3.932, 20.693], [10.196, 3.068, 17.133], [7.494, 4.202, 21.058], [0.061, 5.681, 18.751], [6.53, 0.918, 15.357], [3.324, 0.961, 12.781], [7.374, 2.43, 16.027], [0.622, 6.068, 16.223], [3.036, 3.574, 12.806], [9.79, 3.54, 19.873], [2.276, 0.3, 17.331]]}, "structure_after_r2SCAN": {"cell_angstrom": [10.5, 10.5, 30.0], "elements": "O O O Si O O Si Si O O O O O O Si O O Si Si O O O Si O O Si Si Si Si O O O Si Si O O O O O O O O O Si O Si O O O O O O Si Si Si O Si O Si O Si O O Si O Si Si O O O O O O O Hf Hf O O O Hf O O O Hf O Hf Hf O O O O Hf O Hf O O Hf O Hf O Hf O O Hf O Hf O O O O O O Hf O O O O Hf Hf Hf O O O O O Hf O Hf O O O Hf Hf Hf O O Hf O Hf O O O O O O O Nb O Nb Nb O Te Te O O O Nb O Nb O O O O O Nb O O O O O O", "tags": "010101000100110001111001111100000010100001110011001100111000000011110011212111122111122221111111211112222122122221112211222111121211211221221121111111111111111111111111111", "positions_angstrom": [[1.491, 1.993, 8.824], [2.222, 4.192, 10.213], [9.067, 2.102, 5.318], [5.945, 9.491, 10.7], [9.126, 8.83, 7.476], [2.814, 7.95, 10.278], [10.117, 4.784, 8.2], [3.852, 3.66, 6.487], [1.049, 8.034, 7.542], [5.399, 8.16, 10.033], [8.272, 7.332, 5.475], [5.706, 0.946, 8.045], [7.561, 2.086, 9.782], [0.28, 10.186, 8.854], [5.2, 6.271, 7.102], [8.322, 10.027, 5.28], [3.523, 3.583, 8.047], [0.804, 0.872, 9.764], [2.187, 4.563, 11.774], [0.624, 4.522, 12.2], [9.177, 8.984, 12.272], [2.605, 4.09, 5.575], [10.39, 8.672, 8.478], [1.926, 0.285, 10.784], [9.278, 6.319, 11.774], [8.633, 2.085, 11.009], [7.96, 9.996, 12.686], [9.757, 4.81, 11.372], [1.323, 4.971, 5.949], [8.034, 4.657, 5.672], [4.728, 7.453, 6.096], [4.507, 6.543, 8.549], [7.152, 0.854, 8.796], [3.943, 8.838, 6.392], [2.868, 5.988, 11.959], [4.949, 4.838, 6.397], [10.05, 4.785, 9.78], [9.481, 3.463, 7.496], [6.614, 1.457, 5.599], [8.233, 0.871, 7.577], [0.058, 4.29, 5.21], [7.125, 10.041, 9.72], [7.726, 2.378, 18.923], [4.023, 7.92, 9.212], [1.112, 4.947, 7.577], [1.286, 8.006, 5.93], [10.109, 1.621, 10.546], [3.684, 2.144, 10.298], [4.82, 10.1, 5.965], [6.773, 6.34, 7.363], [8.718, 3.589, 11.645], [10.042, 7.933, 9.877], [9.26, 3.594, 5.879], [5.319, 1.043, 6.455], [2.728, 2.973, 9.289], [3.504, 8.234, 12.961], [3.404, 0.827, 11.206], [9.29, 6.03, 7.56], [9.034, 8.709, 5.851], [0.013, 8.662, 5.202], [8.076, 6.075, 6.479], [2.578, 8.879, 5.541], [1.52, 6.485, 5.452], [8.101, 0.973, 5.954], [6.62, 9.259, 12.135], [2.561, 7.566, 11.842], [9.967, 7.785, 11.499], [0.97, 7.811, 12.117], [3.565, 8.89, 7.971], [4.25, 2.17, 6.059], [4.658, 10.422, 10.804], [8.162, 0.985, 12.086], [7.025, 5.622, 24.012], [8.942, 10.482, 19.095], [4.312, 5.859, 24.112], [4.816, 9.343, 20.415], [5.025, 3.574, 20.568], [5.221, 3.19, 17.754], [5.27, 5.52, 18.666], [4.429, 1.957, 24.151], [8.336, 0.508, 24.154], [0.865, 1.949, 18.864], [5.009, 6.069, 16.233], [9.551, 8.942, 20.398], [2.032, 1.996, 15.011], [7.094, 7.55, 23.325], [1.53, 3.815, 22.542], [5.391, 7.572, 24.545], [0.11, 3.74, 24.131], [4.339, 0.58, 18.906], [2.94, 9.025, 19.326], [1.224, 4.113, 18.87], [2.402, 3.412, 17.344], [2.123, 0.444, 19.422], [8.437, 1.542, 21.741], [7.989, 7.896, 17.32], [9.687, 9.33, 23.947], [2.642, 6.796, 20.963], [4.143, 5.473, 20.373], [5.473, 8.798, 18.292], [9.549, 1.779, 20.104], [8.153, 8.308, 24.718], [8.44, 6.432, 22.181], [9.303, 5.359, 23.705], [5.82, 2.206, 22.718], [5.691, 2.089, 19.464], [2.843, 2.366, 23.07], [5.023, 5.646, 22.297], [0.496, 10.48, 20.682], [2.458, 5.272, 23.549], [3.107, 0.248, 24.311], [8.612, 9.263, 22.236], [6.514, 4.128, 22.563], [6.169, 0.402, 20.661], [3.478, 9.535, 21.977], [4.991, 0.651, 16.149], [10.386, 7.019, 24.191], [4.302, 9.186, 23.781], [6.531, 7.098, 18.666], [4.049, 9.67, 17.205], [4.76, 3.907, 24.626], [5.62, 0.267, 24.271], [8.148, 3.546, 23.61], [2.788, 5.639, 18.524], [8.121, 7.541, 19.911], [9.057, 5.636, 20.42], [4.076, 3.763, 15.37], [9.514, 2.051, 23.488], [0.285, 7.46, 20.822], [0.335, 0.602, 24.099], [8.094, 5.455, 18.425], [8.326, 3.62, 17.391], [6.956, 0.366, 22.646], [1.675, 7.39, 19.189], [9.931, 8.342, 16.022], [3.006, 7.6, 24.007], [1.816, 0.47, 22.578], [5.338, 7.362, 20.347], [1.422, 7.077, 22.8], [5.927, 9.021, 22.378], [0.366, 2.185, 21.927], [10.581, 5.264, 22.07], [0.964, 9.046, 22.914], [2.831, 1.244, 20.94], [7.54, 10.521, 16.799], [5.583, 1.975, 13.942], [9.109, 9.729, 17.257], [10.266, 0.547, 16.509], [3.715, 2.453, 14.047], [4.172, 4.593, 17.132], [8.626, 5.316, 16.025], [1.437, 7.811, 15.438], [4.524, 7.113, 14.454], [7.656, 10.298, 14.242], [10.526, 8.593, 18.537], [4.514, 8.678, 15.449], [9.417, 6.562, 17.032], [2.352, 8.19, 17.063], [1.187, 1.881, 16.652], [2.806, 6.436, 14.887], [2.233, 4.168, 20.603], [10.242, 3.26, 17.058], [7.577, 4.428, 20.974], [0.125, 5.917, 18.655], [6.597, 1.057, 15.309], [3.376, 1.007, 12.798], [7.449, 2.59, 15.933], [0.659, 6.244, 16.118], [3.083, 3.627, 12.745], [9.878, 3.765, 19.793], [2.347, 0.488, 17.268]]}, "run_times": ["melt and quench of 2 cells with the learned potential PET-MAD, 64 runs (171 atoms): 3,088 to 7,959 s each on 4 vCPUs (AMD EPYC, Intel Xeon).", "r²SCAN relaxation, 128 runs (171 atoms): 127 to 1,144 s each on 16 vCPUs (AMD EPYC, Intel Xeon).", "HSE06 single point, 4 runs (171 atoms): 452 to 833 s each on 16 vCPUs (AMD EPYC, Intel Xeon)."]}